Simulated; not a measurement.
{"formula": "Sr7Au3", "space_group": "P6_3mc", "property": "orbital make-up of the electronic states", "method": {"name": "r²SCAN, with Löwdin's projections of the states", "program": "our DFT code", "known_error": "In our tests on 61 crystals, our DFT code and VASP agreed within 0.05 eV on a centre and 1 point on a share nine times in ten, but another choice of orbitals often changes a share by 10 to 60% of itself, and typically moves a centre by 0.1 eV, or by 0.3 for an early metal's d and 0.7 for a metal's p."}, "notes": ["Our DFT code projects the states on free atoms' orbitals, made orthogonal by Löwdin's method, and our own script averages over energy, so counts and shares are approximate.", "A shell's centre is the mean energy of the middle 80% of its filled states, over all its element's atoms, and its marks are the means around their 10% and 90% points. Its count includes its share of the bonds, so a formally empty shell has one too.", "Energies are from the Fermi level, and states are counted down to −12 eV. A shell may have gaps between its marks, so its centre is a mean and needn't be a level. Weight in a distant band can pull a mark far out, and the centre too.", "Densities of states are of both spins, and are converged to about 5%, except beside narrow peaks and in dips. Those at the Fermi level are averaged over about 0.1 eV, so beside a steep edge they take in its tail.", "The rest of the states lies in shells that aren't named, such as most elements' outer s, or in no orbital, as between the atoms. Most metals' empty p shells aren't projected on, so their neighbours' counts and shares take in part of that weight.", "The empty d shell of Sr is projected on for the shares, and not for the counts.", "The d shell of Sr is wide enough to take in part of the neighbours' states, so its weight at the Fermi level can be too high.", "These states are calculated without spin–orbit coupling, which would split Au 5d."], "structure": {"cell": {"a": 11.091, "c": 7.234}, "sites": [["Sr", "2b", "1/3", "2/3", 0], ["Sr", "6c", 0.1248, 0.8752, 0.203], ["Sr", "6c", 0.4579, 0.5421, 0.5298], ["Au", "6c", 0.1883, 0.8117, 0.7929]], "relaxed_in": "r²SCAN", "starting_structure": "a measured one from the Crystallography Open Database"}, "values": {"filled_shells": {"Au 5d": {"electrons_per_atom": 9.9, "centre_eV": -4.74, "lower_mark_eV": -4.9, "upper_mark_eV": -4.6}}, "states_at_the_fermi_level_per_eV_per_atom": 0.7, "mean_states_per_eV_per_atom_in_ranges_from_the_fermi_level": {"−1.5 to 0 eV": 0.51, "−0.3 to 0 eV": 0.56, "0 to 0.3 eV": 0.89, "0 to 1.5 eV": 1.15}, "shares_at_the_fermi_level_percent": {"Sr 4d": 70, "Au 5d": 2, "the rest": 29}, "states_at_the_fermi_level_per_eV_per_atom_of_its_element": {"Sr 4d": 0.7, "Au 5d": 0.037}}, "ground_state": {"method": "r²SCAN", "program": "our DFT code", "energy_above_hull_meV_per_atom": 0, "magnetic_order": "none"}, "notes_on_the_results": {"notes": ["Within 1.5 eV of the Fermi level the density of states, per eV and atom and averaged over about 0.1 eV, is highest (1.66) at +0.55 eV. It stays above half of that from +0.12 to +1.08 eV. Within 1.5 eV of the Fermi level it is lowest (0.43) at −0.45 eV."]}, "run_times": {"this_property": ["Our DFT code, r²SCAN single point with density of states, 2 runs (20 atoms, 80 k-points, 441-point k-mesh for the density of states): 82 to 86 s each on 16 vCPUs (AMD EPYC).", "Of these, the runs added for the analysis of the shells (methods run: r²SCAN) used 22 vCPU-minutes.", "Of these, the runs added for the analysis of the Fermi level (methods run: r²SCAN) used 23 vCPU-minutes.", "A calculation may also rest on runs that weren't added for it."]}}